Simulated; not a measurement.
{"formula": "Ge3Te2Se", "space_group": "P3m1", "property": "orbital make-up of the electronic states", "method": {"name": "r²SCAN+rVV10, with Löwdin's projections of the states", "program": "our DFT code", "known_error": "In our tests on 61 crystals, our DFT code and VASP agreed within 0.05 eV on a centre and 1 point on a share nine times in ten, but another choice of orbitals often changes a share by 10 to 60% of itself, and typically moves a centre by 0.1 eV, or by 0.3 for an early metal's d and 0.7 for a metal's p."}, "notes": ["Our DFT code projects the states on free atoms' orbitals, made orthogonal by Löwdin's method, and our own script averages over energy, so counts and shares are approximate.", "A shell's centre is the mean energy of the middle 80% of its filled states, over all its element's atoms, and its marks are the means around their 10% and 90% points. Its count includes its share of the bonds, so a formally empty shell has one too.", "Energies are from the valence-band top, and states are counted down to −17 eV. A shell may have gaps between its marks, so its centre is a mean and needn't be a level. Weight in a distant band can pull a mark far out, and the centre too.", "The shares of the highest filled and the lowest empty state are means over any states that are degenerate with them. Those within 0.3 eV can differ, since a flatter band nearby can outweigh that state.", "The rest of the states lies in shells that aren't named, such as most elements' outer s, or in no orbital, as between the atoms.", "These states are calculated without spin–orbit coupling, which would split Se 4p and Te 5p.", "The remaining notes are on the crystal's structure and ground state.", "Without spin–orbit coupling, a narrow gap in r²SCAN+rVV10 of a compound of Sb, Te, Hg or Tl can be too wide as well as too narrow.", "With spin–orbit coupling a gap in r²SCAN+rVV10 is usually too narrow, so it needn't be nearer the real one than the gap without."], "caution": "The crystal's structure or ground state is in some doubt; see the notes after the results.", "values": {"filled_shells": {"Ge 4s": {"electrons_per_atom": 1.9, "centre_eV": -7.46, "lower_mark_eV": -11.2, "upper_mark_eV": -1.4}, "Ge 4p": {"electrons_per_atom": 2.1, "centre_eV": null, "lower_mark_eV": null, "upper_mark_eV": -1.3}, "Te 5s": {"electrons_per_atom": 1.8, "centre_eV": -11.62, "lower_mark_eV": -13.0, "upper_mark_eV": -6.7}, "Te 5p": {"electrons_per_atom": 4.1, "centre_eV": -3.31, "lower_mark_eV": -7.5, "upper_mark_eV": -1.1}, "Se 4p": {"electrons_per_atom": 4.3, "centre_eV": -3.54, "lower_mark_eV": -7.4, "upper_mark_eV": -1.2}}, "shares_within_0.3_eV_of_the_valence_band_top_percent": {"Te 5p": 45, "Ge 4s": 24, "Ge 4p": 15, "Se 4p": 12, "Te 5s": 2, "the rest": 3}, "shares_within_0.3_eV_of_the_conduction_band_bottom_percent": {"Ge 4p": 70, "Te 5s": 10, "Te 5p": 6, "Se 4p": 3, "Ge 4s": 3, "the rest": 8}, "shares_of_the_highest_filled_state_percent": {"Te 5p": 50, "Ge 4s": 26, "Ge 4p": 10, "Se 4p": 8, "Te 5s": 3, "the rest": 3}, "shares_of_the_lowest_empty_state_percent": {"Ge 4p": 80, "Te 5s": 11, "the rest": 8}}, "structure": {"cell": {"a": 4.093, "c": 10.597}, "sites": [["Ge", "1a", 0, 0, 0], ["Ge", "1b", "1/3", "2/3", 0.309], ["Ge", "1c", "2/3", "1/3", 0.6559], ["Te", "1a", 0, 0, 0.4506], ["Te", "1b", "1/3", "2/3", 0.797], ["Se", "1c", "2/3", "1/3", 0.1179]], "relaxed_in": "r²SCAN+rVV10", "starting_structure": "a calculated one from the Open Quantum Materials Database"}, "ground_state": {"method": "r²SCAN+rVV10", "program": "our DFT code", "energy_above_hull_meV_per_atom": 44, "magnetic_order": "none"}, "notes_on_the_results": {"notes": ["Part of Ge 4p lies far down, among the s bands, which pull its lower mark down to −11.1 eV, and can pull its centre too, which comes out at −4.03 eV, so neither is given as a value.", "The remaining notes are on the crystal's structure and ground state.", "Learned potentials relaxed some other structures of this formula and put them higher, and DFT didn't calculate them, so one may still be lower."]}, "run_times": {"this_property": ["Our DFT code, r²SCAN+rVV10 single point with density of states (6 atoms, 192 k-points, 1,536-point k-mesh for the density of states): 13 s on 16 vCPUs (AMD EPYC)."]}}